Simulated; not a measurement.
{"formula": "ZrTi2AuN", "space_group": "P4/mmm", "property": "altermagnetism and spin splitting", "method": {"name": "r²SCAN", "program": "dft", "known_error": "Its classing of a given order agreed with a second analysis for all 137 antiferromagnets in our tests, so it is as sure as the calculated order and structure."}, "notes": ["The values leave out spin–orbit coupling.", "The remaining notes are on the crystal's structure and ground state.", "r²SCAN can give a metal moments that are too large, or that the real one lacks, and can choose the wrong order."], "values": {"is_altermagnet": false, "largest_spin_moment_within_a_sphere_μB": 0.38, "best_other_order_less_best_altermagnet_meV_per_magnetic_atom": -39}, "structure": {"cell": {"a": 4.128, "c": 4.468}, "sites": [["Zr", "1a", 0, 0, 0], ["Ti", "2e", 0, 0.5, 0.5], ["Au", "1c", 0.5, 0.5, 0], ["N", "1b", 0, 0, 0.5]], "relaxed_in": "r²SCAN", "starting_structure": "a calculated one from the Alexandria database"}, "ground_state": {"method": "r²SCAN", "program": "dft", "energy_above_hull_meV_per_atom": 26, "magnetic_order": "antiferromagnetic"}, "notes_on_the_results": {"notes": ["In the calculated order, spins are parallel out to 4.13 Å, and opposed in all of the Ti–Ti pairs at 4.47 Å and in all at 5.34 Å. The real crystal's pattern can be another.", "It isn't an altermagnet, since a translation takes one spin's atoms to the other's, which makes the two spins' bands the same at every k-point. Of the orders that were searched, the best altermagnet lies 39 meV per Ti higher. That compares the best order of each sort on the structure and k-points of the search's rougher runs, and so leaves out what each gains by relaxing."]}}